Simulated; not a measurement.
{"formula": "Ca4Sb2S", "space_group": "I-42d", "property": "infrared spectrum", "method": {"name": "r²SCAN+rVV10, from the harmonic vibrations at Γ and the Born charges, with the response to a field in r²SCAN", "program": "dft", "known_error": "In our tests of r²SCAN on 200 measured infrared and Raman lines of 41 crystals, half of the frequencies were within 1.6% and nine in ten within 7%, soft ones worst, but no intensity was compared with a measurement."}, "notes": ["By symmetry, the optical modes are 4A1 + 5B1, seen in Raman spectra alone; 5B2 + 10E, seen in both Raman and infrared spectra; and 5A2, seen in neither.", "Only a few kinds of bond are examined in naming a mode's motion, so it may also stretch others.", "The lines are at their harmonic, transverse frequencies. Stability away from Γ wasn't calculated. Intensities are areas, averaged over directions and for a mole of the formula as it's written. A relative one has the largest as 100, and is null where symmetry forbids the line. Brackets give the direction of the field that is absorbed. Only the main shares of the kinetic energy are given.", "The values leave out spin–orbit coupling.", "The remaining notes are on the crystal's structure and ground state.", "The gap in r²SCAN+rVV10 is typically 20 to 30% too narrow, by our tests.", "With spin–orbit coupling a gap in r²SCAN+rVV10 is usually too narrow, so it needn't be nearer the real one than the gap without."], "caution": "Some of these results are doubtful; see the notes after them.", "structure": {"cell": {"a": 9.103, "c": 9.419}, "sites": [["Ca", "16e", 0.071, 0.1903, 0.3041], ["Sb", "8d", 0.3724, 0.25, 0.125], ["S", "4a", 0, 0, 0]], "relaxed_in": "r²SCAN+rVV10", "starting_structure": "a calculated one from the Materials Project"}, "values": {"infrared_active_lines": 15, "strongest_line_cm-1": 200, "its_intensity_km_per_mol": 476, "total_intensity_km_per_mol": 2753, "highest_polar_longitudinal_frequency_cm-1": 257, "lines": [{"frequency_cm-1": 50, "symmetry": "B2 (∥ c)", "relative_intensity": 60, "raman_active": true, "kinetic_energy": "S 56%, Sb 23%, Ca 21%", "motion": "stretches Ca–S"}, {"frequency_cm-1": 50, "symmetry": "B1", "relative_intensity": null, "raman_active": true, "kinetic_energy": "S 61%, Sb 22%, Ca 17%", "motion": "stretches Ca–S"}, {"frequency_cm-1": 70, "symmetry": "E (⊥ c)", "relative_intensity": 7, "raman_active": true, "kinetic_energy": "Ca 59%, Sb 33%"}, {"frequency_cm-1": 71, "symmetry": "A2", "relative_intensity": null, "raman_active": false, "kinetic_energy": "Sb 53%, Ca 47%"}, {"frequency_cm-1": 88, "symmetry": "E (⊥ c)", "relative_intensity": 2, "raman_active": true, "kinetic_energy": "Ca 63%, Sb 30%"}, {"frequency_cm-1": 94, "symmetry": "A1", "relative_intensity": null, "raman_active": true, "kinetic_energy": "Sb 97%"}, {"frequency_cm-1": 98, "symmetry": "B2 (∥ c)", "relative_intensity": 6, "raman_active": true, "kinetic_energy": "Ca 63%, Sb 31%"}, {"frequency_cm-1": 98, "symmetry": "A2", "relative_intensity": null, "raman_active": false, "kinetic_energy": "Sb 76%, Ca 24%"}, {"frequency_cm-1": 105, "symmetry": "E (⊥ c)", "relative_intensity": 26, "raman_active": true, "kinetic_energy": "Sb 80%, Ca 19%"}, {"frequency_cm-1": 109, "symmetry": "B1", "relative_intensity": null, "raman_active": true, "kinetic_energy": "Sb 74%, S 22%"}, {"frequency_cm-1": 122, "symmetry": "E (⊥ c)", "relative_intensity": 44, "raman_active": true, "kinetic_energy": "Ca 79%, Sb 18%"}, {"frequency_cm-1": 127, "symmetry": "A1", "relative_intensity": null, "raman_active": true, "kinetic_energy": "Ca 97%"}, {"frequency_cm-1": 135, "symmetry": "B2 (∥ c)", "relative_intensity": 58, "raman_active": true, "kinetic_energy": "Ca 50%, Sb 32%, S 18%", "motion": "stretches Ca–S and Ca–Sb"}, {"frequency_cm-1": 154, "symmetry": "A2", "relative_intensity": null, "raman_active": false, "kinetic_energy": "Ca 58%, Sb 42%", "motion": "stretches Ca–Sb"}, {"frequency_cm-1": 155, "symmetry": "E (⊥ c)", "relative_intensity": 13, "raman_active": true, "kinetic_energy": "Ca 54%, Sb 45%", "motion": "stretches Ca–Sb"}, {"frequency_cm-1": 157, "symmetry": "B1", "relative_intensity": null, "raman_active": true, "kinetic_energy": "Ca 96%"}, {"frequency_cm-1": 163, "symmetry": "B2 (∥ c)", "relative_intensity": 42, "raman_active": true, "kinetic_energy": "Ca 52%, Sb 36%", "motion": "stretches Ca–Sb"}, {"frequency_cm-1": 170, "symmetry": "E (⊥ c)", "relative_intensity": 57, "raman_active": true, "kinetic_energy": "Ca 85%", "motion": "stretches Ca–Sb"}, {"frequency_cm-1": 182, "symmetry": "E (⊥ c)", "relative_intensity": 90, "raman_active": true, "kinetic_energy": "S 79%", "motion": "stretches Ca–S"}, {"frequency_cm-1": 188, "symmetry": "E (⊥ c)", "relative_intensity": 13, "raman_active": true, "kinetic_energy": "S 76%, Ca 19%", "motion": "stretches Ca–S"}, {"frequency_cm-1": 197, "symmetry": "A2", "relative_intensity": null, "raman_active": false, "kinetic_energy": "Ca 84%, Sb 16%", "motion": "stretches Ca–Sb"}, {"frequency_cm-1": 197, "symmetry": "B1", "relative_intensity": null, "raman_active": true, "kinetic_energy": "Ca 86%", "motion": "stretches Ca–Sb"}, {"frequency_cm-1": 198, "symmetry": "B2 (∥ c)", "relative_intensity": 26, "raman_active": true, "kinetic_energy": "Ca 77%, Sb 23%", "motion": "stretches Ca–Sb"}, {"frequency_cm-1": 200, "symmetry": "E (⊥ c)", "relative_intensity": 100, "raman_active": true, "kinetic_energy": "Ca 82%", "motion": "stretches Ca–Sb"}, {"frequency_cm-1": 202, "symmetry": "A1", "relative_intensity": null, "raman_active": true, "kinetic_energy": "Ca 100%", "motion": "stretches Ca–Sb"}, {"frequency_cm-1": 209, "symmetry": "A2", "relative_intensity": null, "raman_active": false, "kinetic_energy": "Ca 87%", "motion": "stretches Ca–Sb"}, {"frequency_cm-1": 210, "symmetry": "A1", "relative_intensity": null, "raman_active": true, "kinetic_energy": "Ca 100%", "motion": "stretches Ca–Sb"}, {"frequency_cm-1": 230, "symmetry": "E (⊥ c)", "relative_intensity": 34, "raman_active": true, "kinetic_energy": "Ca 91%", "motion": "stretches Ca–Sb"}, {"frequency_cm-1": 242, "symmetry": "B1", "relative_intensity": null, "raman_active": true, "kinetic_energy": "Ca 96%", "motion": "stretches Ca–Sb"}]}, "ground_state": {"method": "r²SCAN+rVV10", "program": "dft", "energy_above_hull_meV_per_atom": 68, "magnetic_order": "none"}, "notes_on_the_results": {"notes": ["The second strongest line, at 182 cm⁻¹, is 90% as strong as the strongest, so a small error could make them change places.", "The Born charges, as means over directions and each element's atoms, are 2.24 for Ca, −2.98 for Sb and −3.03 for S."]}, "run_times": {"this_property": ["r²SCAN+rVV10 finite-difference Γ-point phonons with their ground state, 2 runs (14 atoms): 99 s (4×4×4 k-mesh) and 6.3 min (256 k-points) on 16 vCPUs.", "r²SCAN DFPT permittivity and Born charges with their ground state (14 atoms, 4×4×4 k-mesh, further k-points of its own for the field's response): 34 s on 16 vCPUs (AMD EPYC).", "Together these used 2.3 vCPU-hours."]}}